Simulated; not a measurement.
{"formula": "La2Rh2Ir3B4", "space_group": "Fmmm", "property": "electric field gradients and quadrupole couplings", "method": {"name": "r²SCAN", "program": "dft", "known_error": "These runs use's own PAW data, which differ from the ground state's."}, "notes": ["The gradients are for atoms at rest. Vzz is the tensor's principal value of largest size. A coupling is the size of eQVzz/h, for the isotope's tabulated quadrupole moment Q (Stone, IAEA, INDC(NDS)-0833, 2021). A site's number counts its element's sites in the structure's order.", "Spin–orbit coupling is left out, which can move the gradients at and beside Ir. In our tests it moved some heavy elements' by next to nothing, and Bi's in Bi₂Se₃ by over half."], "caution": "Some of these results are doubtful; see the notes after them.", "structure": {"cell": {"a": 5.557, "b": 10.037, "c": 11.339}, "sites": [["La", "8i", 0, 0, 0.3569], ["Rh", "8f", 0.25, 0.25, 0.25], ["Ir", "4a", 0, 0, 0], ["Ir", "8e", 0.25, 0.25, 0], ["B", "16m", 0, 0.1627, 0.1287]], "relaxed_in": "r²SCAN", "starting_structure": "a calculated one from the Open Quantum Materials Database"}, "values": {"sites": {"La": {"Vzz_1e21_V_per_m2": -20.0, "asymmetry": 0.85, "isotope": "139La", "quadrupole_coupling_size_MHz": 99.6, "highest_NQR_line_MHz": 19.7}, "Rh": {"Vzz_1e21_V_per_m2": 5.19, "asymmetry": 0.1}, "Ir1": {"Vzz_1e21_V_per_m2": -19.1, "asymmetry": 0.72, "Vzz_axis": "along c", "isotope": "191Ir", "quadrupole_coupling_size_MHz": 378, "highest_NQR_line_MHz": 204}, "Ir2": {"Vzz_1e21_V_per_m2": 15.4, "asymmetry": 0.12, "Vzz_axis": "along b", "isotope": "191Ir", "quadrupole_coupling_size_MHz": 304, "highest_NQR_line_MHz": 152}, "B": {"Vzz_1e21_V_per_m2": 0.49, "asymmetry": 0.78, "isotope": "11B", "quadrupole_coupling_size_MHz": 0.478, "highest_NQR_line_MHz": 0.262}}}, "ground_state": {"method": "r²SCAN", "program": "dft", "energy_above_hull_meV_per_atom": 37, "magnetic_order": "none"}, "notes_on_the_results": {"notes": ["By Löwdin's projections in the DFT code, Ir1's d orbitals hold 7.81 electrons, and dxy + dx²−y² − (dxz + dyz)/2 − dz² is +0.01, with z along the axis of Vzz; Ir2's d orbitals hold 7.83 electrons, and dxy + dx²−y² − (dxz + dyz)/2 − dz² is −0.11, with z along the axis of Vzz. These counts move charge from anions to cations, so they compare only between sites with like neighbours, and to about 0.03 electron. A positive imbalance makes Vzz more positive, but uneven p orbitals, which aren't counted, often outweigh it.", "The gradient at Ir1 and Ir2 is less sure than the known error says.", "At La, Rh and B, a coarser mesh of k-points may change the gradient by up to a quarter, or by 0.04 × 10²¹ V/m² where it is small.", "Where the asymmetry is near 1, Vzz's sign and axis say little.", "The remaining notes are on the crystal's structure and ground state.", "The crystal lies 37 meV per atom above another structure of this formula, one from OQMD in space group Fmmm too but with its atoms arranged differently."]}, "run_times": {"this_property": ["r²SCAN single point with electric field gradients (11 atoms, 1,372 k-points): 96 s on 4 vCPUs (Intel Xeon).", "r²SCAN single point with electric field gradients on a coarser k-mesh as a check (11 atoms, 640 k-points): 31 s on 4 vCPUs (Intel Xeon).", "r²SCAN single point (11 atoms, 640 k-points): 10 s on 16 vCPUs (AMD EPYC).", "Together these used 11 vCPU-minutes."]}}